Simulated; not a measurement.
{"material": "amorphous Zn₅₆Sn₄₄ oxide", "nominal_atomic_percent": {"O": 59.02, "Sn": 18.03, "Zn": 22.95}, "how_its_cells_were_made": "The learned potential PET-MAD-S 1.6 cooled 6 melts of about 100 atoms (starting temperature 3100 to 3600 K) at 69 to 220 K/ps, with its pressure corrected to DFT's, to 45% of their starting temperature, and then to 300 K in a few ps. VASP, in r²SCAN+rVV10 without spin, then relaxed each glass's atoms and volume at 0 K. Springs kept the hot anions from pairing. So fast a quench leaves more disorder than a real glass has, and the composition may really crystallise or unmix.", "cells": 6, "density": {"method": "The volume that VASP's r²SCAN+rVV10 gave after the learned potential's quench.", "known_error": "It was 4% from the measured density (root mean square) in 45 oxide glasses and dense films.", "g_per_cm3": 6.14}, "thermal_conductivity": {"method": "Calculated by the harmonic theory of Allen and Feldman, in r²SCAN+rVV10 without spin, by our plane-wave PAW DFT code. That relaxed each cell's atoms again at its volume, to 0.003 eV/Å, and found its force constants by perturbation theory, at 500 eV and Γ. They were interpolated to 4×4×4 wavevectors, with the long-ranged forces of the Born charges. A mode's diffusivity sums its couplings to the others by the heat flux, and we gave that sum's delta function a Gaussian's standard deviation of 0.99 to 1 meV, which is four spacings of the lower half of the modes. The modes have Bose–Einstein statistics, and the structure is frozen at every temperature. Anharmonicity, the long free paths of sound waves, any electrons' heat and a film's interfaces are left out.", "known_error": "It usually reads low, and it failed its check on films. For about 55 bulk oxide glasses at room temperature, it gave a median 0.8 of the measured value, and 0.65 to 1.1 for eight in ten. About a quarter of those were measured as diffusivities, which we multiplied by our own heat capacities. For 19 oxide and nitride films the median was 0.8 too, but that range was 0.5 to 1.6, and it predicted the changes between one laboratory's films no better than assuming none. In–Zn and In–Ga–Zn oxides read 0.45 to 0.75, and no oxide of Hf or Zr could be checked. Other temperatures are nearly unchecked, and the cold values can be much lower still, as Si₃N₄'s was at 100 K.", "numerical_tests": "In tests on three to fourteen oxide cells each, other k-points, a higher cutoff or HSE06 moved the value at 300 K by under 2%. Twice the atoms moved Al₂O₃'s by 2%, and SiO₂'s by −1 ± 8%. VASP's force constants, with our own sum, agreed within 3% in two cells.", "at_300_k_w_per_m_k": 0.792, "its_standard_error_over_the_cells": 0.006, "by_cell_at_300_k_w_per_m_k": {"1": 0.798, "2": 0.802, "3": 0.769, "4": 0.787, "5": 0.781, "6": 0.812}, "thermal_diffusivity_at_300_k_mm2_per_s": 0.304, "by_temperature_w_per_m_k": {"100 K": 0.452, "150 K": 0.59, "200 K": 0.683, "250 K": 0.747, "300 K": 0.792, "400 K": 0.846, "500 K": 0.875, "600 K": 0.892}}, "minimum_thermal_conductivity": {"method": "Cahill and Pohl's formula, for comparison, with the speeds of sound from Voigt's averages of VASP's r²SCAN+rVV10 elastic constants. For those a learned potential proposed how the ions follow a strain.", "known_error": "For about 75 oxides and nitrides, the value at 300 K was a median 1.0 times the measured one, and 0.7 to 1.6 for eight in ten. Such cells' Young's moduli average about a fifth under the measured ones, so the speeds are probably a tenth low.", "longitudinal_and_transverse_speeds_km_per_s": [5.14, 2.59], "at_300_k_w_per_m_k": 0.95, "at_high_temperature_w_per_m_k": 1.1}, "thermodynamics": {"method": "Our harmonic sums over the same r²SCAN+rVV10 modes of our DFT code, at constant volume.", "known_error": "They weren't checked against measurements. They leave out anharmonicity, expansion, the glass transition and the configurational entropy.", "heat_capacity_j_per_g_k": {"100 K": 0.191, "150 K": 0.277, "200 K": 0.342, "250 K": 0.39, "300 K": 0.424, "400 K": 0.468, "500 K": 0.492, "600 K": 0.507}, "vibrational_entropy_at_300_k_j_per_k_and_mole_of_atoms": 21.7, "zero_point_energy_mev_per_atom": 63.2}, "vibrations": {"method": "Our sums over the same harmonic r²SCAN+rVV10 modes and Allen–Feldman diffusivities of our DFT code, with the cells pooled. A participation ratio is 1 where all atoms share a mode's energy equally.", "known_error": "They weren't checked against measurements. In four cells of various glasses, VASP's wavenumbers agreed within about 5 cm⁻¹ (root mean square). So small a cell describes the lowest band poorly, and overstates a localised mode's participation ratio.", "columns": ["per cent of the modes", "their mean diffusivity in mm²/s", "per cent of the conductivity at 300 K", "their mean participation ratio at Γ", "per cent of the infrared intensity at Γ, by the Born charges of every cell"], "by_wavenumber_per_cm": {"0 to 50": [1.7, 0.887, 6.2, 0.17, 0.2], "50 to 100": [9.3, 0.443, 17.2, 0.29, 1.1], "100 to 150": [12.4, 0.389, 19.8, 0.33, 2.2], "150 to 200": [9.9, 0.373, 14.7, 0.38, 4.0], "200 to 250": [8.9, 0.309, 10.5, 0.39, 5.7], "250 to 300": [7.5, 0.219, 6.0, 0.36, 6.6], "300 to 350": [6.3, 0.172, 3.7, 0.3, 9.9], "350 to 400": [5.8, 0.192, 3.6, 0.25, 14.1], "400 to 450": [6.1, 0.22, 4.1, 0.24, 13.7], "450 to 500": [6.0, 0.226, 3.8, 0.25, 12.1], "500 to 550": [6.3, 0.233, 3.8, 0.25, 9.4], "550 to 600": [5.7, 0.224, 3.0, 0.23, 7.4], "600 to 650": [5.0, 0.187, 2.0, 0.19, 5.3], "650 to 700": [4.1, 0.134, 1.0, 0.14, 4.0], "700 to 750": [3.5, 0.083, 0.5, 0.08, 2.9], "750 to 800": [1.3, 0.036, 0.1, 0.05, 1.1], "800 to 850": [0.2, 0.01, 0.0, 0.02, 0.2]}}, "dielectric_response": {"method": "Perturbation theory in r²SCAN+rVV10 by our DFT code, on a shifted 2×2×2 mesh, with the ions' part from the harmonic modes at Γ. One soft mode can dominate that part in a cell, so these are medians over every cell.", "known_error": "These weren't themselves checked against measurements. In 356 oxide cells both constants were a median 2% above those of a method in VASP, whose static constant erred by about 25% against measured oxides. That one was 1.6 to 1.8 times too high for five of nine films with much La or Zr, and only 0.4 to 0.6 of the four highest measured constants, those of Nb₂O₅, SrTa₂O₆, LaLuO₃ and a bismuth borate.", "electronic_dielectric_constant": 4.28, "static_dielectric_constant": 14.3, "mean_born_charges_e": {"O": -2.06, "Sn": 3.98, "Zn": 2.17}}, "notes_on_the_results": {"remarks": ["1 of the 6 melts showed Bragg peaks at first, and ended amorphous only when cooled again, faster."]}, "run_times": ["r²SCAN+rVV10 relaxation, perturbation theory with a field and Allen–Feldman sums in our DFT code, 6 runs (100 atoms): 568 to 701 s each on 16 vCPUs (AMD EPYC)."]}